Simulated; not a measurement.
{"formula": "C5H6N2OSe", "space_group": "P2_1/c", "property": "Bader charges", "method": {"name": "r²SCAN+rVV10, with Bader's analysis of the density", "program": "our DFT code", "known_error": "In our tests on over 100 crystals, our DFT code's and VASP's mean charges of an element differed by 0.01 e in the median, and by about 0.3 e at most, in perchlorates, where our DFT code's match a calculation with all the electrons."}, "notes": ["Sites are numbered by element in the order of the structure's list, and are given only where an element's atoms differ by 0.05 e or more.", "A Bader charge is not an oxidation state: in a salt it's usually smaller, and in an alloy it also counts how the atoms share the space.", "Our own script averages the atoms' charges, and gives any maximum of the density on a bond between two like atoms of a non-metal or metalloid to those atoms.", "The remaining notes are on the crystal's structure and ground state.", "In a crystal of molecules, the gap in r²SCAN+rVV10 was typically 35 to 45% narrower than by G₀W₀ in our tests."], "structure": {"cell": {"a": 4.256, "b": 14.635, "c": 9.617, "beta": 89.3}, "sites": [["C", "4e", 0.0703, 0.1979, 0.0658], ["C", "4e", 0.1378, 0.6859, 0.5391], ["C", "4e", 0.168, 0.6525, 0.0795], ["C", "4e", 0.1701, 0.2125, 0.6018], ["C", "4e", 0.2501, 0.5948, 0.5847], ["H", "4e", 0.1115, 0.0772, 0.5498], ["H", "4e", 0.1155, 0.5716, 0.6761], ["H", "4e", 0.1605, 0.1407, 0.1242], ["H", "4e", 0.2203, 0.5457, 0.5009], ["H", "4e", 0.4074, 0.7508, 0.1887], ["H", "4e", 0.4957, 0.5974, 0.615], ["O", "4e", 0.3591, 0.192, 0.6937], ["N", "4e", 0.0391, 0.1422, 0.5244], ["N", "4e", 0.2508, 0.7397, 0.1089], ["Se", "4e", 0.33, 0.5552, 0.1738]], "relaxed_in": "r²SCAN+rVV10", "starting_structure": "a measured one from the Crystallography Open Database"}, "values": {"mean_charges_e": {"C": 0.55, "H": 0.22, "O": -1.25, "N": -1.34, "Se": -0.13}, "charges_of_unlike_sites_e": {"C1": 0.02, "C2": 0.44, "C3": 0.92, "C4": 1.39, "C5": -0.02, "H1": 0.49, "H2": 0.08, "H3": 0.11, "H4": 0.05, "H5": 0.54, "H6": 0.07}, "mean_basin_volumes_Å3": {"C": 8.4, "H": 4.9, "O": 16.9, "N": 12.9, "Se": 35.3}}, "ground_state": {"method": "r²SCAN+rVV10", "program": "our DFT code", "energy_above_hull_meV_per_atom": 149, "magnetic_order": "none"}, "run_times": {"this_property": ["Our DFT code, r²SCAN+rVV10 single point with Bader charges (60 atoms, 72 k-points): 50 s on 16 vCPUs (AMD EPYC)."]}}